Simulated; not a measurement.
{"formula": "Ag2Cr2TiSe6", "space_group": "P-31m", "property": "vacancy", "of": {"defect": "Cr vacancy", "charge": 0}, "method": {"name": "r²SCAN supercell, relaxed in a fixed cell", "program": "dft", "known_error": "In 25 pure metals the vacancy's energy was 0.3 eV from the measured one on average and up to 1.1 eV off, and five vacancies other than O's in compounds with a gap were 0.2 to 1.1 eV too low; no alloy or metallic compound was checked, and of magnetic compounds only two oxides, whose O vacancies were 0.3 and 0.9 eV too high."}, "notes": ["It is in an antiferromagnetic supercell of 66 atoms that repeats every 11.0 Å.", "In the compound the chemical potential of Cr is at most its element's, and wherever it is lower, the vacancy costs less by as much.", "This functional tends to spread holes that may really be localised, with a distortion and a deep level, and no starting structure was made to localise a single one.", "Only the neutral defect was calculated, though in a crystal with a gap a charged one may cost less.", "The remaining notes are on the crystal's structure and ground state.", "r²SCAN can choose the wrong magnetic order, or give one to a crystal that really has none."], "caution": "Some of these results are doubtful; see the notes after them.", "values": {"formation_energy_with_its_atom_put_in_its_element_eV": 2.83, "the_same_with_no_atom_moved_eV": 3.68, "element_as": "antiferromagnetic bcc Cr (space group Im-3m)", "change_of_net_moment_muB": null}, "structure": {"cell": {"a": 6.365, "c": 6.62}, "sites": [["Ag", "2c", "1/3", "2/3", 0], ["Cr", "2d", "1/3", "2/3", 0.5], ["Ti", "1b", 0, 0, 0.5], ["Se", "6k", 0.3323, 0, 0.2826]], "relaxed_in": "r²SCAN", "starting_structure": "a calculated one from the Alexandria database"}, "ground_state": {"method": "r²SCAN", "program": "dft", "energy_above_hull_meV_per_atom": 15, "magnetic_order": "antiferromagnetic"}, "notes_on_the_results": {"notes": ["Relaxing moves the nearest atoms: 6 Se by 0.16 Å outwards.", "It has a net moment of 4.53 μB. This cell's electrons don't divide between the spins in whole numbers, as a lone defect's would, so its moment is unsure. The crystal's gap in r²SCAN is 0.50 eV, and the vacancy leaves 3.0 holes in the valence band or near it. Electrons or holes crowd the band of so small a cell, and an estimate of that, 0.40 eV, has been taken off the energy. Even so, the vacancy's energy can lie 0.5 eV from a lone one's.", "A learned potential (PET-OMat) gave DFT its first guess. It finds the crystal itself ready to distort, which may be its own error, so it didn't look for other minima, and one may be lower. From the undistorted crystal, DFT reached the same energy. Six further starting structures for DFT had a new bond between two of the vacancy's anions, or one anion moved into the empty site. Those gave no clearly lower form. Also relaxed: the same site from a starting structure with bonded anions, 0.43 eV higher (its largest move is Se's 0.58 Å and its shortest new contact is Se–Se at 2.44 Å); the same site from a starting structure with bonded anions, 0.48 eV higher (its largest move is Se's 0.62 Å and its shortest new contact is Se–Se at 2.42 Å); the same site from a starting structure with an anion in the empty site, 1.34 eV higher (its largest move is Se's 2.05 Å, its shortest new contact is Se–Se at 2.41 Å and its highest filled level lies about 0.2 eV above the valence band). A hybrid might put the form with bonded anions lowest, since a functional without exact exchange favours holes that are spread out. HSE with 34.5% exact exchange and spin–orbit coupling puts the Te–Te pair of CdTe's Cd vacancy 0.52 eV under the tetrahedral form (Kavanagh et al., arXiv:2103.00984).", "The remaining notes are on the crystal's structure and ground state.", "The crystal's relaxation moved far from the starting structure.", "The crystal's relaxation began in space group C2/m with 11 atoms in the primitive cell, and ended within 0.03 Å of the higher symmetry of space group P-31m.", "Without a U, the gap in r²SCAN of a compound with moments on an open d shell can be several times too narrow."]}, "run_times": {"this_property": ["The learned potential PET-OMat, relaxations of a supercell with a vacancy (65 atoms, 1 defect position): 42 s on 16 vCPUs (AMD EPYC).", "r²SCAN relaxation in a fixed cell, 9 runs (9 k-points, spin-polarised): from 98 s (65 atoms, 6 steps) to 8.8 min (65 atoms, 21 steps) on 16 vCPUs (AMD EPYC), summing to 36 min.", "r²SCAN single point, 11 runs (spin-polarised): from 29 s (22 atoms, 27 k-points) to 2.9 min (65 atoms, 36 k-points) on 16 vCPUs, summing to 14 min.", "Together these used 14 vCPU-hours.", "Its runs, timed or not, include those on the perfect crystal, but not any shared ones behind its element's energy."]}}